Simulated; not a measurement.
{"formula": "Ca2Pt2O7", "space_group": "Fd-3m", "property": "orbital make-up of the electronic states", "method": {"name": "r²SCAN, with Löwdin's projections of the states", "program": "our DFT code", "known_error": "In our tests on 61 crystals, our DFT code and VASP agreed within 0.05 eV on a centre and 1 point on a share nine times in ten, but another choice of orbitals often changes a share by 10 to 60% of itself, and typically moves a centre by 0.1 eV, or by 0.3 for an early metal's d and 0.7 for a metal's p."}, "notes": ["Our DFT code projects the states on free atoms' orbitals, made orthogonal by Löwdin's method, and our own script averages over energy, so counts and shares are approximate.", "A shell's centre is the mean energy of the middle 80% of its filled states, over all its element's atoms, and its marks are the means around their 10% and 90% points. Its count includes its share of the bonds, so a formally empty shell has one too.", "What a shell has below the lowest energy that is counted, as in the 2s bands of N, O and F, is left out, so its count can be short.", "Energies are from the Fermi level, and states are counted down to −12 eV. A shell may have gaps between its marks, so its centre is a mean and needn't be a level. Weight in a distant band can pull a mark far out, and the centre too.", "Densities of states are of both spins, and are converged to about 5%, except beside narrow peaks and in dips. Those at the Fermi level are averaged over about 0.1 eV, so beside a steep edge they take in its tail.", "The rest of the states lies in shells that aren't named, such as most elements' outer s, or in no orbital, as between the atoms. Most metals' empty p shells aren't projected on, so their neighbours' counts and shares take in part of that weight.", "The empty d shell of Ca is projected on for the shares, and not for the counts.", "The d shell of Ca is wide enough to take in part of the neighbours' states, so its weight at the Fermi level can be too high.", "These states are calculated without spin–orbit coupling, which would split Pt 5d.", "The remaining notes are on the crystal's structure and ground state.", "Without a U, r²SCAN can turn an insulating oxide or halide with moments into a metal.", "The magnetic orders were compared without spin–orbit coupling, which is strong on Pt, and can change which is lowest.", "r²SCAN can give a metal moments that are too large, or that the real one lacks, and can choose the wrong order."], "caution": "The crystal's structure or ground state is in some doubt; see the notes after the results.", "values": {"filled_shells": {"Pt 5d": {"electrons_per_atom": 7.4, "centre_eV": -4.32, "lower_mark_eV": -7.3, "upper_mark_eV": -0.6}, "O 2p": {"electrons_per_atom": 5.0, "centre_eV": -2.85, "lower_mark_eV": -6.6, "upper_mark_eV": -0.5}}, "states_at_the_fermi_level_per_eV_per_atom": 0.49, "mean_states_per_eV_per_atom_in_ranges_from_the_fermi_level": {"−1.5 to 0 eV": 0.92, "−0.3 to 0 eV": 0.82, "0 to 0.3 eV": 0.23, "0 to 1.5 eV": 0.12}, "shares_at_the_fermi_level_percent": {"O 2p": 74, "Pt 5d": 20, "Ca 3d": 3, "the rest": 3}, "states_at_the_fermi_level_per_eV_per_atom_of_its_element": {"Ca 3d": 0.076, "Pt 5d": 0.54, "O 2p": 0.58}}, "structure": {"origin_choice": 2, "cell": {"a": 10.218}, "sites": [["Ca", "16c", 0, 0, 0], ["Pt", "16d", 0.5, 0.5, 0.5], ["O", "8a", 0.125, 0.125, 0.125], ["O", "48f", 0.4213, 0.125, 0.125]], "relaxed_in": "r²SCAN", "starting_structure": "a calculated one from the Alexandria database"}, "ground_state": {"method": "r²SCAN", "program": "our DFT code", "energy_above_hull_meV_per_atom": 39, "magnetic_order": "ferromagnetic"}, "notes_on_the_results": {"notes": ["Within 1.5 eV of the Fermi level the density of states, per eV and atom and averaged over about 0.1 eV, is highest (1.17) at −0.75 eV. It stays above half of that from −2.83 to −0.03 eV, which reaches beyond those 1.5 eV. Within 1.5 eV of the Fermi level it is lowest (0.000) at +1.30 eV.", "The remaining notes are on the crystal's structure and ground state.", "The Pt ions lie on a symmetry axis and, by a rough count from the net moment, may have their d level partly filled. Uniform strains that split it led to no clearly lower state, but no run started from a Jahn–Teller distortion that alternates from ion to ion. So r²SCAN could have missed a gap that needs such a distortion, or an order of the orbitals or charges."]}, "run_times": {"this_property": ["Our DFT code, r²SCAN single point with density of states, 2 runs (22 atoms, 6×6×6 k-mesh, 11×11×11 k-mesh for the density of states, spin-polarised): 33 to 36 s each on 16 vCPUs (AMD EPYC).", "Of these, the runs added for the analysis of the shells (methods run: r²SCAN) used 9.6 vCPU-minutes.", "Of these, the runs added for the analysis of the Fermi level (methods run: r²SCAN) used 8.8 vCPU-minutes.", "A calculation may also rest on runs that weren't added for it."]}}